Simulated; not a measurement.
{"material": "amorphous Al₀.₅Hf₀.₅O₁.₅N₀.₁₇ on Si", "family": "amorphous insulators on silicon, germanium and other cubic channels", "design": {"channel": "Si", "host": "Hf", "guest": "Al", "share": 0.5, "nitrogen": 0.1}, "what": "one periodic stack of amorphous Al₀.₅Hf₀.₅O₁.₅N₀.₁₇ and Si(001), with two interfaces", "formula": "Al23Hf23N9O83Si88", "method": "A stack is periodic, with two abrupt interfaces on Si(001), and has no native oxide, interlayer, hydrogen or fixed charge. The insulator has just enough extra anions to take the electrons of the faces' cut bonds. The insulator was melted and quenched between the faces by the learned potential PET-MAD, with every mass set to 25 u, under restraints that keep the channel whole, its back bonds free of anions, the anions apart and the film unpolarised. Then r²SCAN relaxed it for up to about eight steps at one k-point, with the channel's inner planes held, and lined up the two sides by the potentials at their atoms. The insulator's edges are medians over 6 cells of the glass alone, which PET-MAD quenched and r²SCAN relaxed. They are from PBE0 with 1/ε∞ of exact exchange, in one snapshot of PET-MAD's zero-point and 300 K vibrations. The channel's edges are HSE06's at r²SCAN's lattice, with the valence edge raised as spin–orbit coupling raises r²SCAN's. The code is our DFT code, but for the channel's lattice and spin–orbit shift and the glass's ε∞, which are VASP's.", "check_against_measurements": {"summary": "This method failed its check, against internal photoemission from one group on 12 channels and photoemission from seven groups on silicon. Between channels, a change in the insulator's conduction edge over the channel's valence edge was 0.68 eV off (root mean square), where 0.5 was allowed and predicting no change gives 0.70. A change of insulator was 0.69 eV off for electrons, against 0.64, and 0.87 for holes, against 0.92. Without silica, both were about twice as far off as predicting no change. Against internal photoemission, the conduction edges of insulators other than silica lay 0.5 eV too low on silicon, on average, and 0.5 eV too high on germanium. Barriers for holes were 0.7 eV too high on average, and Al₂O₃'s and HfO₂'s on silicon 0.9 to 2.3 eV too high. Nine of the alloy channels weren't compared, SiGe among them. The channel's gap, which the barrier for electrons subtracts, is unchecked, as are the density, the permittivity and the bonds.", "properties": {}}, "caveats": ["The potential feels no long-range field, and it sets where the ions near the interface end up, and so the interface's dipole. Melting eight pairs again in r²SCAN moved their mean barriers by up to 0.7 eV, and the standard errors leave that out.", "A stack has a gap if r²SCAN gives it over 0.3 eV at its one k-point. The others are averaged in, and the mean is unsound if they are the majority.", "By our own rule, a cell is partly crystallised if its cations' strongest Bragg peak is over half a perfect crystal's. Glassy ones have 0.15 to 0.4 of it, and some lie between.", "The hybrid's gaps of these glasses can miss those of real films by about 2 eV either way. Silica's is 9.9 eV against a measured 8.9 (Afanas'ev and Stesmans, 2000)."], "against_photoemission": "This very pair wasn't compared. In the check's Al₂Hf₂O₇ on Si, the insulator's conduction edge over the channel's valence edge is 0.76 eV below one group's measured value, and the barrier for holes is 1.77 eV above one group's measured value. Nitrogen moves the valence edge, and this design may miss by another amount.", "this_stack": {"electron_barrier_ev": 0.812, "hole_barrier_ev": 3.818, "r2scan_gap_at_one_k_point_ev": 1.102}, "mean_of_all_stacks": {"electron_barrier_ev": 1.439, "hole_barrier_ev": 3.192, "percent_with_a_gap": 100.0}, "partly_crystallised": false, "strongest_bragg_peak_of_the_cations": 0.221, "mean_atom_of_the_channel_faces": {"bonds_to_insulator_anions": 2.0, "bonds_to_insulator_cations": 0.062, "bonds_along_the_face": 0.0, "share_with_under_four_bonds": 0.0}, "largest_force_left_ev_angstrom": 0.064, "quench_ps": 13.8, "structure_from_learned_potential": {"lattice_angstrom": [[10.88, 0.0, 0.0], [0.0, 10.88, 0.0], [0.0, 0.0, 30.578]], "sites_fractional": [["Si", 0.9825, 0.9855, 0.4425], ["Si", 0.2764, 0.2715, 0.4513], ["Si", 0.9706, 0.4859, 0.4488], ["Si", 0.2797, 0.7605, 0.4442], ["Si", 0.4814, 0.971, 0.4467], ["Si", 0.7779, 0.2669, 0.4471], ["Si", 0.4887, 0.4703, 0.4485], ["Si", 0.7821, 0.7763, 0.444], ["Si", 0.1256, 0.3777, 0.4066], ["Si", 0.3768, 0.1246, 0.4045], ["Si", 0.1289, 0.8704, 0.4022], ["Si", 0.385, 0.6169, 0.4016], ["Si", 0.6261, 0.3644, 0.4022], ["Si", 0.8779, 0.1282, 0.399], ["Si", 0.6296, 0.8755, 0.4013], ["Si", 0.8769, 0.6253, 0.3996], ["Si", 0.0067, 0.2534, 0.3571], ["Si", 0.2493, 0.002, 0.3577], ["Si", 0.0033, 0.7492, 0.356], ["Si", 0.2493, 0.4992, 0.3581], ["Si", 0.4994, 0.2461, 0.3568], ["Si", 0.7492, 0.0035, 0.3559], ["Si", 0.5043, 0.7482, 0.3566], ["Si", 0.7461, 0.4993, 0.3571], ["Si", 0.125, 0.125, 0.3113], ["Si", 0.375, 0.375, 0.3113], ["Si", 0.125, 0.625, 0.3113], ["Si", 0.375, 0.875, 0.3113], ["Si", 0.625, 0.125, 0.3113], ["Si", 0.875, 0.375, 0.3113], ["Si", 0.625, 0.625, 0.3113], ["Si", 0.875, 0.875, 0.3113], ["Si", 0.0, 0.0, 0.2669], ["Si", 0.25, 0.25, 0.2669], ["Si", 0.0, 0.5, 0.2669], ["Si", 0.25, 0.75, 0.2669], ["Si", 0.5, 0.0, 0.2669], ["Si", 0.75, 0.25, 0.2669], ["Si", 0.5, 0.5, 0.2669], ["Si", 0.75, 0.75, 0.2669], ["Si", 0.125, 0.375, 0.2224], ["Si", 0.375, 0.125, 0.2224], ["Si", 0.125, 0.875, 0.2224], ["Si", 0.375, 0.625, 0.2224], ["Si", 0.625, 0.375, 0.2224], ["Si", 0.875, 0.125, 0.2224], ["Si", 0.625, 0.875, 0.2224], ["Si", 0.875, 0.625, 0.2224], ["Si", 0.0, 0.25, 0.1779], ["Si", 0.25, 0.0, 0.1779], ["Si", 0.0, 0.75, 0.1779], ["Si", 0.25, 0.5, 0.1779], ["Si", 0.5, 0.25, 0.1779], ["Si", 0.75, 0.0, 0.1779], ["Si", 0.5, 0.75, 0.1779], ["Si", 0.75, 0.5, 0.1779], ["Si", 0.125, 0.125, 0.1334], ["Si", 0.375, 0.375, 0.1334], ["Si", 0.125, 0.625, 0.1334], ["Si", 0.375, 0.875, 0.1334], ["Si", 0.625, 0.125, 0.1334], ["Si", 0.875, 0.375, 0.1334], ["Si", 0.625, 0.625, 0.1334], ["Si", 0.875, 0.875, 0.1334], ["Si", 0.0001, 0.0024, 0.0868], ["Si", 0.2477, 0.2505, 0.0875], ["Si", 0.9928, 0.5064, 0.0893], ["Si", 0.2527, 0.75, 0.089], ["Si", 0.4928, 0.0023, 0.0879], ["Si", 0.7535, 0.2502, 0.0906], ["Si", 0.4995, 0.5012, 0.0871], ["Si", 0.748, 0.7497, 0.0874], ["Si", 0.1188, 0.3819, 0.0471], ["Si", 0.3673, 0.1252, 0.0403], ["Si", 0.1288, 0.8732, 0.0441], ["Si", 0.3754, 0.6285, 0.0418], ["Si", 0.6304, 0.3714, 0.0459], ["Si", 0.8801, 0.1392, 0.0431], ["Si", 0.6161, 0.8718, 0.0444], ["Si", 0.8707, 0.627, 0.0406], ["Si", 0.9836, 0.2924, 0.9958], ["Si", 0.2555, 0.9815, 0.9938], ["Si", 0.0279, 0.727, 0.9995], ["Si", 0.2292, 0.5146, 0.0022], ["Si", 0.5297, 0.2249, 0.0024], ["Si", 0.7328, 0.0183, 0.0083], ["Si", 0.4719, 0.7756, 0.9941], ["Si", 0.7586, 0.4806, 0.9981], ["N", 0.1794, 0.0204, 0.9464], ["O", 0.6597, 0.8322, 0.8205], ["Al", 0.2605, 0.4156, 0.6775], ["Al", 0.3195, 0.6602, 0.7077], ["O", 0.0997, 0.2722, 0.7578], ["Hf", 0.0339, 0.8455, 0.7785], ["Hf", 0.4047, 0.1732, 0.6614], ["O", 0.0723, 0.1663, 0.5688], ["O", 0.676, 0.5243, 0.957], ["Hf", 0.3507, 0.3352, 0.5511], ["Hf", 0.2075, 0.8568, 0.5889], ["Hf", 0.5411, 0.7726, 0.7737], ["O", 0.6205, 0.5043, 0.6323], ["Al", 0.1434, 0.0984, 0.5218], ["N", 0.1202, 0.9789, 0.7298], ["Hf", 0.4879, 0.6277, 0.6053], ["Al", 0.9827, 0.0783, 0.8495], ["O", 0.1897, 0.4604, 0.5505], ["O", 0.8695, 0.3884, 0.9801], ["O", 0.6051, 0.4047, 0.8224], ["O", 0.6203, 0.4225, 0.7224], ["O", 0.3773, 0.8678, 0.4585], ["O", 0.3445, 0.5195, 0.8194], ["O", 0.6094, 0.6279, 0.8701], ["O", 0.2179, 0.9685, 0.5423], ["O", 0.7309, 0.7192, 0.4881], ["Hf", 0.514, 0.1161, 0.9132], ["O", 0.7657, 0.5333, 0.5539], ["O", 0.201, 0.54, 0.6484], ["O", 0.3769, 0.7974, 0.604], ["Al", 0.5599, 0.5754, 0.9237], ["Hf", 0.5765, 0.8327, 0.8789], ["O", 0.1264, 0.617, 0.986], ["O", 0.5313, 0.0173, 0.4939], ["O", 0.7276, 0.1908, 0.4894], ["O", 0.8865, 0.1537, 0.7207], ["O", 0.6188, 0.1036, 0.9857], ["Al", 0.808, 0.9315, 0.9164], ["Hf", 0.0052, 0.2962, 0.6986], ["O", 0.1966, 0.7473, 0.6838], ["O", 0.8224, 0.6229, 0.6679], ["O", 0.0675, 0.5195, 0.8027], ["O", 0.9543, 0.8164, 0.6613], ["O", 0.9979, 0.6957, 0.74], ["O", 0.4286, 0.9563, 0.8925], ["O", 0.8139, 0.9557, 0.9711], ["Hf", 0.2893, 0.8857, 0.8465], ["O", 0.7744, 0.1415, 0.5836], ["O", 0.3802, 0.7951, 0.7346], ["O", 0.9778, 0.1568, 0.6425], ["N", 0.3217, 0.2272, 0.8954], ["O", 0.3767, 0.3778, 0.4724], ["Hf", 0.2263, 0.4311, 0.7866], ["O", 0.1637, 0.4592, 0.8815], ["O", 0.9866, 0.5462, 0.6186], ["O", 0.6019, 0.1811, 0.6642], ["O", 0.036, 0.0594, 0.4841], ["Al", 0.1699, 0.1723, 0.9187], ["Hf", 0.8096, 0.6656, 0.8522], ["O", 0.3251, 0.0482, 0.8157], ["N", 0.0004, 0.5499, 0.4989], ["O", 0.4433, 0.6069, 0.6763], ["O", 0.6629, 0.9994, 0.9003], ["O", 0.8992, 0.3587, 0.5747], ["O", 0.8493, 0.0988, 0.8176], ["O", 0.4331, 0.7837, 0.8341], ["Hf", 0.2003, 0.1185, 0.7687], ["O", 0.3124, 0.2049, 0.6023], ["N", 0.1692, 0.279, 0.6674], ["O", 0.7807, 0.3415, 0.7713], ["O", 0.9362, 0.5554, 0.8815], ["O", 0.1425, 0.6874, 0.5715], ["Hf", 0.9786, 0.9924, 0.6807], ["Hf", 0.6213, 0.1229, 0.5338], ["Hf", 0.7133, 0.2477, 0.8254], ["O", 0.4045, 0.4775, 0.5856], ["O", 0.8291, 0.3032, 0.87], ["Al", 0.675, 0.479, 0.7752], ["O", 0.4488, 0.4851, 0.8954], ["Hf", 0.7164, 0.259, 0.7139], ["O", 0.4146, 0.3586, 0.6756], ["O", 0.5156, 0.7255, 0.944], ["O", 0.4259, 0.9851, 0.6575], ["N", 0.0573, 0.2758, 0.9476], ["Al", 0.8841, 0.4492, 0.5249], ["O", 0.0913, 0.0047, 0.8151], ["O", 0.5038, 0.2658, 0.9523], ["O", 0.5119, 0.2565, 0.5468], ["O", 0.2392, 0.6901, 0.4883], ["O", 0.1901, 0.7656, 0.8069], ["O", 0.8814, 0.8832, 0.4588], ["O", 0.9962, 0.4784, 0.7146], ["Al", 0.4988, 0.526, 0.8385], ["O", 0.8264, 0.344, 0.6668], ["O", 0.243, 0.2183, 0.5022], ["Al", 0.8172, 0.0553, 0.7632], ["Hf", 0.0955, 0.6482, 0.8549], ["O", 0.9533, 0.9787, 0.8945], ["Al", 0.6923, 0.0806, 0.6283], ["O", 0.0698, 0.2031, 0.8683], ["Al", 0.9222, 0.2054, 0.5883], ["O", 0.3264, 0.1078, 0.7174], ["O", 0.2676, 0.5092, 0.7283], ["Al", 0.1443, 0.6004, 0.5184], ["N", 0.1592, 0.9832, 0.6391], ["Al", 0.0786, 0.9008, 0.9241], ["Al", 0.3769, 0.1918, 0.8399], ["O", 0.6729, 0.1305, 0.7611], ["Al", 0.3096, 0.4012, 0.9078], ["O", 0.5838, 0.013, 0.5918], ["Al", 0.5022, 0.8961, 0.6177], ["O", 0.3705, 0.8833, 0.9835], ["O", 0.6069, 0.7841, 0.6356], ["O", 0.555, 0.5968, 0.7833], ["O", 0.2928, 0.4444, 0.9624], ["O", 0.3137, 0.2705, 0.7953], ["Hf", 0.9931, 0.367, 0.8937], ["O", 0.5612, 0.6916, 0.555], ["O", 0.1711, 0.8016, 0.8899], ["Hf", 0.7532, 0.7952, 0.674], ["N", 0.9555, 0.7585, 0.8318], ["O", 0.8849, 0.9227, 0.7428], ["Hf", 0.025, 0.6456, 0.6758], ["Hf", 0.8074, 0.4843, 0.6198], ["Al", 0.6567, 0.6146, 0.5197], ["Al", 0.951, 0.556, 0.7644], ["O", 0.5634, 0.515, 0.4905], ["O", 0.759, 0.7856, 0.9], ["O", 0.7815, 0.9826, 0.6605], ["Al", 0.1499, 0.1572, 0.6223], ["N", 0.8652, 0.3797, 0.4697], ["O", 0.661, 0.7955, 0.7274], ["O", 0.5417, 0.1811, 0.8522], ["Hf", 0.269, 0.9249, 0.6935], ["Al", 0.5308, 0.4722, 0.6791], ["O", 0.9955, 0.794, 0.9538], ["O", 0.8049, 0.5739, 0.7894], ["Al", 0.1362, 0.5368, 0.5969]]}, "structure_after_r2scan": {"lattice_angstrom": [[10.88, 0.0, 0.0], [0.0, 10.88, 0.0], [0.0, 0.0, 30.578]], "sites_fractional": [["Si", 0.9829, 0.9835, 0.4414], ["Si", 0.2763, 0.2713, 0.4503], ["Si", 0.9702, 0.4849, 0.4483], ["Si", 0.2783, 0.7605, 0.4428], ["Si", 0.4804, 0.9709, 0.4458], ["Si", 0.7764, 0.2658, 0.4463], ["Si", 0.4875, 0.4723, 0.4479], ["Si", 0.7819, 0.7742, 0.4427], ["Si", 0.125, 0.3771, 0.4068], ["Si", 0.377, 0.1246, 0.4042], ["Si", 0.1285, 0.8696, 0.4015], ["Si", 0.384, 0.617, 0.401], ["Si", 0.6251, 0.3647, 0.4025], ["Si", 0.878, 0.1277, 0.399], ["Si", 0.629, 0.8752, 0.4012], ["Si", 0.8774, 0.6239, 0.3993], ["Si", 0.006, 0.2529, 0.3568], ["Si", 0.2491, 0.0014, 0.3573], ["Si", 0.0026, 0.7487, 0.3554], ["Si", 0.2491, 0.4982, 0.3576], ["Si", 0.4996, 0.2469, 0.3564], ["Si", 0.7491, 0.003, 0.3557], ["Si", 0.5042, 0.7485, 0.3562], ["Si", 0.7459, 0.4988, 0.3568], ["Si", 0.125, 0.125, 0.3113], ["Si", 0.375, 0.375, 0.3113], ["Si", 0.125, 0.625, 0.3113], ["Si", 0.375, 0.875, 0.3113], ["Si", 0.625, 0.125, 0.3113], ["Si", 0.875, 0.375, 0.3113], ["Si", 0.625, 0.625, 0.3113], ["Si", 0.875, 0.875, 0.3113], ["Si", 0.0, 0.0, 0.2669], ["Si", 0.25, 0.25, 0.2669], ["Si", 0.0, 0.5, 0.2669], ["Si", 0.25, 0.75, 0.2669], ["Si", 0.5, 0.0, 0.2669], ["Si", 0.75, 0.25, 0.2669], ["Si", 0.5, 0.5, 0.2669], ["Si", 0.75, 0.75, 0.2669], ["Si", 0.125, 0.375, 0.2224], ["Si", 0.375, 0.125, 0.2224], ["Si", 0.125, 0.875, 0.2224], ["Si", 0.375, 0.625, 0.2224], ["Si", 0.625, 0.375, 0.2224], ["Si", 0.875, 0.125, 0.2224], ["Si", 0.625, 0.875, 0.2224], ["Si", 0.875, 0.625, 0.2224], ["Si", 0.0, 0.25, 0.1779], ["Si", 0.25, 0.0, 0.1779], ["Si", 0.0, 0.75, 0.1779], ["Si", 0.25, 0.5, 0.1779], ["Si", 0.5, 0.25, 0.1779], ["Si", 0.75, 0.0, 0.1779], ["Si", 0.5, 0.75, 0.1779], ["Si", 0.75, 0.5, 0.1779], ["Si", 0.125, 0.125, 0.1334], ["Si", 0.375, 0.375, 0.1334], ["Si", 0.125, 0.625, 0.1334], ["Si", 0.375, 0.875, 0.1334], ["Si", 0.625, 0.125, 0.1334], ["Si", 0.875, 0.375, 0.1334], ["Si", 0.625, 0.625, 0.1334], ["Si", 0.875, 0.875, 0.1334], ["Si", 0.9992, 0.0029, 0.0867], ["Si", 0.2473, 0.2504, 0.0876], ["Si", 0.9926, 0.5063, 0.0894], ["Si", 0.2521, 0.7507, 0.0888], ["Si", 0.4928, 0.0015, 0.0876], ["Si", 0.753, 0.2507, 0.0907], ["Si", 0.5002, 0.5011, 0.0871], ["Si", 0.7475, 0.7494, 0.0872], ["Si", 0.118, 0.3815, 0.0471], ["Si", 0.3658, 0.1245, 0.0396], ["Si", 0.1265, 0.8728, 0.0435], ["Si", 0.3751, 0.6275, 0.0415], ["Si", 0.6304, 0.3708, 0.0453], ["Si", 0.8779, 0.14, 0.0428], ["Si", 0.6159, 0.8711, 0.0435], ["Si", 0.8695, 0.6257, 0.0402], ["Si", 0.9827, 0.2923, 0.9964], ["Si", 0.2555, 0.9786, 0.9933], ["Si", 0.0263, 0.7247, 0.9993], ["Si", 0.2274, 0.5153, 0.0023], ["Si", 0.5278, 0.2255, 0.0022], ["Si", 0.7307, 0.0195, 0.0078], ["Si", 0.4706, 0.7748, 0.9942], ["Si", 0.7598, 0.4783, 0.9971], ["N", 0.1786, 0.0173, 0.9455], ["O", 0.663, 0.8196, 0.8219], ["Al", 0.2608, 0.4143, 0.6771], ["Al", 0.3195, 0.6578, 0.7079], ["O", 0.1023, 0.2718, 0.757], ["Hf", 0.0354, 0.8451, 0.7789], ["Hf", 0.407, 0.1714, 0.6609], ["O", 0.0733, 0.1636, 0.5685], ["O", 0.6757, 0.5212, 0.9561], ["Hf", 0.3506, 0.334, 0.5498], ["Hf", 0.2088, 0.855, 0.5885], ["Hf", 0.541, 0.7689, 0.7747], ["O", 0.6207, 0.5018, 0.6323], ["Al", 0.1436, 0.0971, 0.5211], ["N", 0.1231, 0.9776, 0.7297], ["Hf", 0.4886, 0.6255, 0.6053], ["Al", 0.9806, 0.0785, 0.8497], ["O", 0.191, 0.461, 0.5497], ["O", 0.8724, 0.3897, 0.9765], ["O", 0.603, 0.4019, 0.8217], ["O", 0.621, 0.4211, 0.722], ["O", 0.3757, 0.868, 0.4574], ["O", 0.3443, 0.5215, 0.8185], ["O", 0.6056, 0.6243, 0.8704], ["O", 0.2189, 0.968, 0.5425], ["O", 0.7327, 0.715, 0.487], ["Hf", 0.5128, 0.1143, 0.9149], ["O", 0.7655, 0.5303, 0.5536], ["O", 0.2012, 0.5382, 0.6478], ["O", 0.3781, 0.7968, 0.6034], ["Al", 0.557, 0.5713, 0.9241], ["Hf", 0.5741, 0.8298, 0.8805], ["O", 0.1249, 0.6163, 0.9845], ["O", 0.5305, 0.0165, 0.4934], ["O", 0.7264, 0.189, 0.4888], ["O", 0.8882, 0.1542, 0.7209], ["O", 0.6156, 0.1031, 0.9837], ["Al", 0.8067, 0.9299, 0.9164], ["Hf", 0.0055, 0.2965, 0.6986], ["O", 0.1974, 0.7454, 0.6836], ["O", 0.8224, 0.6235, 0.6667], ["O", 0.0692, 0.5231, 0.8021], ["O", 0.9556, 0.8164, 0.6611], ["O", 0.9966, 0.6966, 0.7395], ["O", 0.426, 0.9558, 0.8931], ["O", 0.8142, 0.9617, 0.9702], ["Hf", 0.288, 0.8867, 0.8484], ["O", 0.776, 0.1389, 0.5831], ["O", 0.3808, 0.7924, 0.7345], ["O", 0.9791, 0.1534, 0.6421], ["N", 0.3185, 0.2248, 0.8952], ["O", 0.3755, 0.3785, 0.4714], ["Hf", 0.2257, 0.4306, 0.7871], ["O", 0.1601, 0.4558, 0.8814], ["O", 0.9868, 0.5449, 0.6184], ["O", 0.6027, 0.1808, 0.6632], ["O", 0.0369, 0.0552, 0.4836], ["Al", 0.1678, 0.1706, 0.9191], ["Hf", 0.8048, 0.6681, 0.8514], ["O", 0.3253, 0.046, 0.8156], ["N", 0.9992, 0.5485, 0.4986], ["O", 0.4424, 0.6046, 0.6762], ["O", 0.6609, 0.9971, 0.8996], ["O", 0.9003, 0.3563, 0.5745], ["O", 0.8484, 0.0991, 0.8173], ["O", 0.4325, 0.7872, 0.8341], ["Hf", 0.2018, 0.1184, 0.7687], ["O", 0.3137, 0.2034, 0.6023], ["N", 0.1672, 0.2793, 0.6663], ["O", 0.779, 0.3382, 0.7716], ["O", 0.9324, 0.5566, 0.8807], ["O", 0.1412, 0.6868, 0.5713], ["Hf", 0.9807, 0.9908, 0.6809], ["Hf", 0.6217, 0.1209, 0.5332], ["Hf", 0.7115, 0.2454, 0.826], ["O", 0.407, 0.4767, 0.5838], ["O", 0.8258, 0.3023, 0.8704], ["Al", 0.6747, 0.4757, 0.7751], ["O", 0.4456, 0.4822, 0.8949], ["Hf", 0.717, 0.2579, 0.7136], ["O", 0.415, 0.3566, 0.6751], ["O", 0.5144, 0.7239, 0.9435], ["O", 0.428, 0.9838, 0.6573], ["N", 0.0579, 0.2724, 0.9484], ["Al", 0.884, 0.4464, 0.5243], ["O", 0.0894, 0.0063, 0.8151], ["O", 0.5015, 0.2679, 0.9519], ["O", 0.5105, 0.2542, 0.5451], ["O", 0.2363, 0.6909, 0.4871], ["O", 0.1892, 0.767, 0.8075], ["O", 0.8807, 0.8817, 0.4575], ["O", 0.9941, 0.4783, 0.7148], ["Al", 0.4977, 0.523, 0.8385], ["O", 0.8277, 0.342, 0.6662], ["O", 0.2425, 0.2171, 0.5012], ["Al", 0.8178, 0.0556, 0.7628], ["Hf", 0.0913, 0.6469, 0.8559], ["O", 0.9514, 0.9762, 0.8938], ["Al", 0.6933, 0.0788, 0.6276], ["O", 0.065, 0.2041, 0.869], ["Al", 0.9233, 0.2031, 0.5882], ["O", 0.327, 0.1079, 0.717], ["O", 0.267, 0.5066, 0.7281], ["Al", 0.1431, 0.6003, 0.5175], ["N", 0.1624, 0.9816, 0.6391], ["Al", 0.0748, 0.8985, 0.9247], ["Al", 0.3769, 0.189, 0.8405], ["O", 0.6729, 0.1273, 0.7595], ["Al", 0.3073, 0.3983, 0.9084], ["O", 0.5836, 0.0116, 0.5916], ["Al", 0.5037, 0.8939, 0.6177], ["O", 0.3699, 0.8813, 0.9816], ["O", 0.608, 0.7842, 0.6371], ["O", 0.5549, 0.5938, 0.7829], ["O", 0.2904, 0.445, 0.9622], ["O", 0.3136, 0.2696, 0.7963], ["Hf", 0.9887, 0.3659, 0.8963], ["O", 0.5681, 0.6919, 0.5567], ["O", 0.1681, 0.7997, 0.8903], ["Hf", 0.7536, 0.7956, 0.6753], ["N", 0.9534, 0.7567, 0.8307], ["O", 0.8865, 0.9236, 0.7424], ["Hf", 0.0253, 0.6451, 0.6755], ["Hf", 0.8074, 0.4831, 0.6193], ["Al", 0.6575, 0.6138, 0.5195], ["Al", 0.9512, 0.5575, 0.7645], ["O", 0.5584, 0.5187, 0.4906], ["O", 0.7567, 0.7838, 0.9007], ["O", 0.7821, 0.9818, 0.6604], ["Al", 0.1513, 0.1558, 0.622], ["N", 0.8635, 0.3795, 0.4687], ["O", 0.661, 0.7933, 0.7286], ["O", 0.5413, 0.1788, 0.8531], ["Hf", 0.2718, 0.9232, 0.6936], ["Al", 0.5307, 0.4707, 0.679], ["O", 0.9906, 0.7908, 0.9533], ["O", 0.8042, 0.571, 0.789], ["Al", 0.136, 0.5359, 0.5963]]}, "definitions": "The barrier for holes is the channel's valence edge less the insulator's, and that for electrons is the insulator's conduction edge less the channel's. By our own rule, the glass's valence edge passes over one filled level for every 20 anions, which in oxides usually puts it 0.2 to 0.7 eV under the highest, and with nitrogen can put it further. Its conduction edge passes over up to as many empty levels that are spread over fewer than ten atoms.", "run_times": ["r²SCAN and HSE06 on the channel's crystal in our DFT code (8 atoms): 26 s on 16 vCPUs (Intel Xeon).", "melt, quench and vibrations of the glass with PET-MAD, 6 runs (112 atoms): 1,191 to 1,265 s each on 4 vCPUs (Intel Xeon).", "r²SCAN relaxation of the glass in our DFT code, 6 runs (112 atoms): 150 to 450 s each on 16 vCPUs (AMD EPYC).", "levels of the glass in our DFT code, once with HSE06 and twice with dielectric-dependent PBE0, 6 runs (112 atoms): 351 to 1,227 s each on 16 vCPUs (AMD EPYC, Intel Xeon).", "melt and quench of the insulator on the channel with PET-MAD, 10 runs (226 atoms): 551 to 1,450 s each on 16 vCPUs (AMD EPYC, Intel Xeon).", "r²SCAN relaxation of the stack in our DFT code, 10 runs (226 atoms): 124 to 373 s each on 16 vCPUs (AMD EPYC, Intel Xeon)."]}